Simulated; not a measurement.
{"formula": "La2Mg3", "space_group": "P4/mmm", "property": "magnetic ground state among collinear orders", "method": {"name": "r²SCAN", "program": "dft", "known_error": "On metals with no moment on V to Ni or in an f shell in our tests, it told rightly whether a magnet has a net moment or is an antiferromagnet in 4 of 7, gave moments to 7 of 18 that have no magnetic order, and made weak magnets' moments several times too large. Its competing phases and elements may have used any of our builds. Put on one zero, their energies agreed within 0.13 meV per atom in nine of ten, but about one magnetic run in fifty ended in another state."}, "notes": ["The moments are spins alone, and a site's is that within a sphere whose radius is about 0.4 of its atom's shortest bond.", "A label such as La1 counts that element's sites, in the structure's order.", "The polarisation is averaged over about 0.1 eV, and is negative since it favours the spin of the negative moments."], "caution": "Some of these results are doubtful; see the notes after them.", "structure": {"cell": {"a": 3.91, "c": 19.6}, "sites": [["La", "2g", 0, 0, 0.1917], ["La", "2g", 0, 0, 0.3955], ["Mg", "1a", 0, 0, 0], ["Mg", "1d", 0.5, 0.5, 0.5], ["Mg", "2h", 0.5, 0.5, 0.0831], ["Mg", "2h", 0.5, 0.5, 0.2934]], "relaxed_in": "r²SCAN", "starting_structure": "a calculated one from the Alexandria database"}, "values": {"magnetic_order": "ferrimagnetic", "kind_of_order_is_decided_in_this_method": false, "net_moment_μB_per_formula_unit": 0.01, "magnetisation_T": 0.001, "site_moments_μB": {"La1": 0.11, "La2": -0.1}, "spin_polarisation_at_fermi_level_percent": -6, "list_of_orders": [{"order": "weak moments", "energy_meV_per_magnetic_atom": 0}, {"order": "no moments", "energy_meV_per_magnetic_atom": 2.9}]}, "ground_state": {"method": "r²SCAN", "program": "dft", "energy_above_hull_meV_per_atom": 53}, "notes_on_the_results": {"notes": ["By their coarse meshes of k-points, the list's energies can be several meV off.", "The magnetic order is undecided, since the lowest states are too close to rank with confidence. The values are for one of them. Spins are parallel out to 3.91 Å, and opposed in all of the La1–La2 pairs at 3.99 Å and in none of the La2–La2 pairs at 4.09 Å. DFT often gives a metal weak moments that the real one lacks, so this one's may not be real.", "No state is clearly lower than this one, of those found from eight collinear starts. The list's distances and energies, per La, are from rougher runs with fewer k-points, on the structure relaxed from parallel spins. With the full k-points, and relaxed only where that promised a gain, the best other state whose large spins aren't parallel, which has no moments, lies 2.3 meV per La higher. One rougher run, whose opposed spins are slight within the atomic spheres, ended 2.1 meV per La below parallel spins, and isn't counted among the other states."]}}